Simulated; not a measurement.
{"formula": "Mg2PdIn", "space_group": "P6_3/mmc", "property": "orbital make-up of the electronic states", "method": {"name": "r²SCAN, with Löwdin's projections of the states", "program": "our DFT code", "known_error": "In our tests on 61 crystals, our DFT code and VASP agreed within 0.05 eV on a centre and 1 point on a share nine times in ten, but another choice of orbitals often changes a share by 10 to 60% of itself, and typically moves a centre by 0.1 eV, or by 0.3 for an early metal's d and 0.7 for a metal's p."}, "notes": ["Our DFT code projects the states on free atoms' orbitals, made orthogonal by Löwdin's method, and our own script averages over energy, so counts and shares are approximate.", "A shell's centre is the mean energy of the middle 80% of its filled states, over all its element's atoms, and its marks are the means around their 10% and 90% points. Its count includes its share of the bonds, so a formally empty shell has one too.", "Energies are from the Fermi level, and states are counted down to −12 eV, or −17 for In 5s and In 5p. A shell may have gaps between its marks, so its centre is a mean and needn't be a level. Weight in a distant band can pull a mark far out, and the centre too.", "Densities of states are of both spins, and are converged to about 5%, except beside narrow peaks and in dips. Those at the Fermi level are averaged over about 0.1 eV, so beside a steep edge they take in its tail.", "The rest of the states lies in shells that aren't named, such as most elements' outer s, or in no orbital, as between the atoms. Most metals' empty p shells aren't projected on, so their neighbours' counts and shares take in part of that weight.", "These states are calculated without spin–orbit coupling, which would split In 5p."], "values": {"filled_shells": {"Pd 4d": {"electrons_per_atom": 9.5, "centre_eV": -3.35, "lower_mark_eV": -4.2, "upper_mark_eV": -2.3}, "In 5s": {"electrons_per_atom": 1.5, "centre_eV": -5.72, "lower_mark_eV": -7.7, "upper_mark_eV": -1.5}, "In 5p": {"electrons_per_atom": 3.0, "centre_eV": -2.56, "lower_mark_eV": -5.2, "upper_mark_eV": -0.4}}, "states_at_the_fermi_level_per_eV_per_atom": 0.34, "mean_states_per_eV_per_atom_in_ranges_from_the_fermi_level": {"−1.5 to 0 eV": 0.4, "−0.3 to 0 eV": 0.39, "0 to 0.3 eV": 0.28, "0 to 1.5 eV": 0.22}, "shares_at_the_fermi_level_percent": {"In 5p": 51, "Pd 4d": 10, "In 5s": 4, "the rest": 36}, "states_at_the_fermi_level_per_eV_per_atom_of_its_element": {"Pd 4d": 0.13, "In 5s": 0.055, "In 5p": 0.7}}, "structure": {"cell": {"a": 4.645, "c": 8.48}, "sites": [["Mg", "4f", "1/3", "2/3", 0.5774], ["Pd", "2c", "1/3", "2/3", 0.25], ["In", "2b", 0, 0, 0.25]], "relaxed_in": "r²SCAN", "starting_structure": "a calculated one from the Alexandria database"}, "ground_state": {"method": "r²SCAN", "program": "our DFT code", "energy_above_hull_meV_per_atom": 0, "magnetic_order": "none"}, "notes_on_the_results": {"notes": ["Within 1.5 eV of the Fermi level the density of states, per eV and atom and averaged over about 0.1 eV, is highest (0.47) at −0.55 eV. Within 1.5 eV of the Fermi level it is lowest (0.16) at +0.90 eV."]}, "run_times": {"this_property": ["Our DFT code, r²SCAN single point with density of states (8 atoms, 405 k-points, 2,048-point k-mesh for the density of states): 25 s on 4 vCPUs (AMD EPYC)."]}}